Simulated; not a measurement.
{"formula": "V2NiGa", "space_group": "P4/mmm", "property": "optical response and colour of a metal", "method": {"name": "r²SCAN", "program": "dft", "known_error": "In our tests on 21 metals, its reflectance near 633 nm missed the measured one by 4 percentage points in the median, but by 19 to 28 in copper, TiN and AuAl₂, and in an earlier test by 38 in VN."}, "notes": ["The spectrum is that of independent particles, without local fields or spin–orbit coupling. The free electrons' damping isn't calculated, but taken as 0.1 eV. The transitions between bands are smeared by 0.1 eV, and their lifetimes, which would smooth peaks and dips, are left out.", "A reflectance is a flat surface's at normal incidence, and the colour is that of its mirror reflection in daylight. They and ε are means over polarisations. The film is free-standing and has that mean ε, and the sunlight is AM1.5G. The sphere is far smaller than the wavelength, and a value for a range is a mean over photon energy.", "These are the figures of the magnetic order that is given, and can change much with that order. The plasma energy and colour can be far off if the moments are false.", "The lowest plasmon is taken as the first energy at which ε₁ rises through zero with an ε₂ under 2, or under 5 if that zero is sharp. The strongest peak of energy loss can lie far higher. Over 8 eV ε₁ often grazes zero, so the plasmon can be many eV wide, and another zero could have counted. Its energy hasn't been tested against measurement.", "The remaining notes are on the crystal's structure and ground state.", "r²SCAN can give a metal moments that are too large, or that the real one lacks, and can choose the wrong order."], "values": {"unscreened_plasma_energy_of_free_electrons_eV": 4.33, "least_unscreened_plasma_energy_over_polarisations_eV": 4.05, "polarisation_of_plasmon_and_onset": "none, as they are those of the mean ε", "lowest_plasmon_eV": 17.19, "interband_onset_eV": null, "reflectance_percent": {"450 nm": 53, "550 nm": 53, "633 nm": 56, "650 nm": 56}, "permittivity_at_633_nm": {"ε1": 1.7, "ε2": 25}, "interband_ε2": {"0.5 eV": 56, "0.75 eV": 31, "1 eV": 26, "1.25 eV": 24, "1.5 eV": 24, "2 eV": 24, "3 eV": 18, "5 eV": 11}, "colour_CIELAB": {"L*": 78, "a*": 2, "b*": 1, "C*": 2}, "sunlight_absorbed_by_an_opaque_piece_percent": 42, "daylight_through_a_10_nm_film_percent": 20, "width_of_hyperbolic_range_eV": 0.0, "absorption_of_a_small_sphere_in_water_um2_per_um3": {"400 to 700 nm": 12, "700 to 1350 nm": 5.3}, "mean_interband_ε2_from_800_to_2500_nm": 29}, "structure": {"cell": {"a": 3.545, "c": 4.069}, "sites": [["V", "2e", 0, 0.5, 0.5], ["Ni", "1a", 0, 0, 0], ["Ga", "1c", 0.5, 0.5, 0]], "relaxed_in": "r²SCAN", "starting_structure": "a calculated one from the Alexandria database"}, "ground_state": {"method": "r²SCAN", "program": "dft", "energy_above_hull_meV_per_atom": 12, "magnetic_order": "antiferromagnetic"}, "notes_on_the_results": {"notes": ["The free electrons' plasma energy is 4.33 eV (4.5 across c and 4.0 along c). The mean ε₁ first rises through zero at 1.23 eV, but with an ε₂ of 26 that is too damped to count as a plasmon. The lowest zero that is sharp, or has little loss, is the plasmon at 17.19 eV.", "The mean ε₂ of the transitions between bands is already over 1 at 0.3 eV, the lowest energy that is looked at, so no onset is given. A clear window, in which it stays under 1 just above the plasmon, is looked for only where the plasmon lies under 5 eV.", "At 633 nm, depending on the polarisation, it reflects 58% across c and 52% along c, a contrast of 6 points.", "The absorption of a small sphere of it in water has no strong, clear peak between 0.5 and 5 eV, but rises to 51 μm² per μm³ by 5 eV. The sphere's plasmon needs ε₁ near −3.5 and a small ε₂.", "From 3.62 eV to 4.63 eV, ε₁ is negative for one polarisation and positive for another, and that is the widest of several such stretches. But to count as hyperbolic it has to be larger in size than ε₂ in both, and no such range is 0.05 eV wide. Within that stretch it comes nearest at 3.80 eV, where ε is −4.6 + 14i across c and 2.3 + 6.8i along c.", "The remaining notes are on the crystal's structure and ground state.", "Another structure of this formula, one from Alexandria in space group Immm, lies 11 meV per atom below the crystal."]}, "run_times": {"this_property": ["r²SCAN single point with independent-particle optics (8 atoms, 800 k-points, 400-point k-mesh for the optics, 123 bands, k·p interpolation between the k-points, spin-polarised): 2.6 min on 4 vCPUs (AMD EPYC)."]}}